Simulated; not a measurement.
{"formula": "C20H20AsF6O4S12", "space_group": "P-1", "property": "relaxed structure and formation energy", "method": {"name": "r²SCAN+rVV10", "program": "dft", "known_error": "On molecular and organic crystals with hydrogen in our tests, none with a Hubbard U, it put 14 formation energies 0.1 eV per atom below their measured enthalpies, and made volumes 5% too small, on average. Its competing phases and elements may have used any of our builds. Put on one zero, their energies agreed within 0.13 meV per atom in nine of ten, but about one magnetic run in fifty ended in another state."}, "notes": ["The hull is built from a list of measured and predicted phases of these elements, in the same method. Most of those were relaxed by a learned potential and then loosely by DFT, which in a few left the potential's cell as it was.", "The states at the Fermi level are averaged over about 0.1 eV.", "The formation energy leaves out zero-point energy, which matters with so much hydrogen.", "The cohesive energy is relative to free atoms, and not to free molecules.", "An organic compound can lie far above the hull and still keep, since its bonds change only over high barriers.", "The groups are judged by their atoms' distances, and leave out bonds to metals.", "A label such as C1 counts that element's sites, in the structure's order.", "Our list of phases has no other structure of this formula, so none was compared."], "values": {"formation_energy_eV_per_atom": -0.332, "energy_above_hull_meV_per_atom": 246, "cohesive_energy_eV_per_atom": 4.42, "band_gap_eV": 0.0, "states_at_fermi_level_per_eV_per_atom": 0.08, "unenhanced_sommerfeld_coefficient_mJ_per_K2_per_mol_of_atoms": 0.19, "density_g_per_cm3": 2.03, "volume_Å3_per_atom": 11.65, "magnetic_order": "none", "covalent_groups_of_non_metals_per_formula_unit": {"C10H10O2S6": 2, "AsF6": 1}, "dimensions_of_bonding": 0, "is_polar": false, "nearest_neighbours_Å": {"C–H": 1.09, "C–C": 1.36, "C–O": 1.4, "C–S": 1.73, "As–F": 1.74}, "neighbours": {"C1 and C8": "2 H at 1.09 to 1.10 Å (109° apart), 1 O at 1.44 Å and 1 C at 1.50 Å (O–C–C 109°)", "C2 and C6": "1 H at 1.09 to 1.10 Å, 1 O at 1.40 Å, 1 C at 1.53 Å (O–C–C 112°) and 1 S at 1.80 to 1.87 Å", "C3 and C5": "2 H at 1.09 Å (110° apart), 1 C at 1.52 Å and 1 S at 1.82 Å (C–C–S 108°)", "C4, C7, C9 and C10": "1 C at 1.36 to 1.37 Å and 2 S at 1.73 to 1.74 Å", "H1, H2, H3, H4, H5, H6, H7, H8, H9 and H10": "1 C at 1.09 to 1.10 Å", "As": "6 F (4 at 1.74 and 2 at 1.75 Å) [AsF₆ octahedron]", "O1 and O2": "2 C at 1.40 to 1.44 Å (109 to 114° apart)", "S1, S2, S3, S4, S5 and S6": "2 C at 1.73 to 1.87 Å (95 to 106° apart)", "F1, F2 and F3": "1 As at 1.74 to 1.75 Å"}, "lowest_mixture_of_other_formulas": [{"formula": "C", "share_of_atoms": 0.294}, {"formula": "(H3O)(HF)F", "space_group": "P2_1/c", "share_of_atoms": 0.222, "formation_energy_eV_per_atom": -1.46, "structure_is_from": "the Materials Project"}, {"formula": "S", "share_of_atoms": 0.167}, {"formula": "(H3O)F", "space_group": "Pnma", "share_of_atoms": 0.159, "formation_energy_eV_per_atom": -1.363, "structure_is_from": "the Materials Project"}, {"formula": "CH4", "space_group": "I-43m", "share_of_atoms": 0.119, "formation_energy_eV_per_atom": -0.258, "structure_is_from": "the Materials Project"}, {"formula": "As2S3", "space_group": "P2_1/c", "share_of_atoms": 0.04, "formation_energy_eV_per_atom": -0.172, "structure_is_from": "the Materials Project"}], "energy_above_that_mixture_meV_per_atom": 246}, "measured": ["Measured at an unlisted temperature: a = 5.752 Å, b = 9.428 Å, c = 15.874 Å, α = 101.72°, β = 98.15° and γ = 107.28° (Journal of the American Chemical Society, 2002; COD 4114592). The relaxed volume is 6.6% smaller. In the measured cell, the relaxed fractional coordinates put the farthest atom 0.86 Å from its measured place. One As atom's 6 nearest F in the measured crystal lie at a mean of 1.70 Å, and in the relaxed one the same atoms lie at a mean of 1.74 Å. Either the calculation or the measurement may be at fault, since published coordinates are often much less sure than the cell.", "Measured: volume 12.47 Å³/atom (293 K, diffraction)."], "structure": {"cell": {"a": 5.507, "b": 9.371, "c": 15.672, "alpha": 102.8, "beta": 98.07, "gamma": 107.39}, "sites": [["C", "2i", 0.2796, 0.5978, 0.0942], ["C", "2i", 0.3321, 0.4332, 0.1801], ["C", "2i", 0.3911, 0.9365, 0.2643], ["C", "2i", 0.3584, 0.3606, 0.6387], ["C", "2i", 0.4204, 0.9193, 0.7492], ["C", "2i", 0.3772, 0.5196, 0.8199], ["C", "2i", 0.4111, 0.5323, 0.3604], ["C", "2i", 0.4319, 0.3406, 0.9004], ["C", "2i", 0.4852, 0.2537, 0.492], ["C", "2i", 0.4855, 0.1665, 0.4096], ["H", "2i", 0.1856, 0.4958, 0.0361], ["H", "2i", 0.1886, 0.6847, 0.089], ["H", "2i", 0.2325, 0.3309, 0.122], ["H", "2i", 0.2403, 0.8718, 0.2033], ["H", "2i", 0.2749, 0.9463, 0.7843], ["H", "2i", 0.334, 0.2372, 0.8431], ["H", "2i", 0.3139, 0.6206, 0.8274], ["H", "2i", 0.4886, 0.8602, 0.2852], ["H", "2i", 0.3905, 0.3119, 0.9616], ["H", "2i", 0.5241, 0.861, 0.7859], ["As", "1a", 0, 0, 0], ["O", "2i", 0.2348, 0.554, 0.1745], ["O", "2i", 0.3222, 0.4593, 0.8915], ["S", "2i", 0.1596, 0.375, 0.7142], ["S", "2i", 0.2493, 0.3624, 0.2739], ["S", "2i", 0.2248, 0.9981, 0.3502], ["S", "2i", 0.2437, 0.191, 0.5496], ["S", "2i", 0.2482, 0.7879, 0.6391], ["S", "2i", 0.2618, 0.5744, 0.4491], ["F", "2i", 0.0694, 0.832, 0.0052], ["F", "2i", 0.0238, 0.9659, 0.8878], ["F", "2i", 0.3304, 0.1095, 0.0348]], "relaxed_in": "r²SCAN+rVV10", "before_relaxation": {"source": "a measured one from the Crystallography Open Database", "space_group": "P-1", "cell": {"a": 5.752, "b": 9.428, "c": 15.874, "alpha": 101.72, "beta": 98.15, "gamma": 107.28}, "sites": [["C", "2i", 0.2872, 0.6037, 0.0972], ["C", "2i", 0.3269, 0.4377, 0.183], ["C", "2i", 0.3672, 0.9525, 0.2659], ["C", "2i", 0.3704, 0.3659, 0.6389], ["C", "2i", 0.3979, 0.942, 0.7355], ["C", "2i", 0.3988, 0.5211, 0.817], ["C", "2i", 0.4041, 0.5348, 0.3609], ["C", "2i", 0.4422, 0.3425, 0.8988], ["C", "2i", 0.4897, 0.2525, 0.4942], ["C", "2i", 0.4933, 0.1642, 0.4148], ["H", "2i", 0.2048, 0.5154, 0.0471], ["H", "2i", 0.2204, 0.6845, 0.0896], ["H", "2i", 0.2377, 0.3544, 0.1298], ["H", "2i", 0.2463, 0.9465, 0.2149], ["H", "2i", 0.2837, 0.9983, 0.7454], ["H", "2i", 0.3604, 0.253, 0.8493], ["H", "2i", 0.3598, 0.6165, 0.8236], ["H", "2i", 0.3829, 0.8515, 0.2596], ["H", "2i", 0.4111, 0.3129, 0.9523], ["H", "2i", 0.4198, 0.8975, 0.7848], ["As", "1a", 0, 0, 0], ["O", "2i", 0.2387, 0.5618, 0.1776], ["O", "2i", 0.3407, 0.463, 0.889], ["S", "2i", 0.1838, 0.3821, 0.7145], ["S", "2i", 0.2399, 0.3676, 0.2763], ["S", "2i", 0.2464, 0.9954, 0.3609], ["S", "2i", 0.249, 0.201, 0.5498], ["S", "2i", 0.2604, 0.7898, 0.637], ["S", "2i", 0.2614, 0.5801, 0.4478], ["F", "2i", 0.0497, 0.8374, 0.0143], ["F", "2i", 0.0707, 0.9662, 0.8988], ["F", "2i", 0.3038, 0.1068, 0.0471]]}}, "notes_on_the_results": {"notes": ["DFT reaches this structure both by itself and after a learned potential has taken the relaxation's first steps. No distortion of lower symmetry was looked for, except any that an order of spins or orbitals brings, so the crystal may be unstable against one.", "Its volume ends 7% smaller than in the measured structure from which it began. The calculation leaves out thermal and zero-point expansion.", "The strongest bonds, judged by their lengths, form separate C₁₀H₁₀O₂S₆ and AsF₆ groups, and the shortest contact between those is H–H at 2.13 Å. That joins two of one kind of part, and not parts of different kinds. Between atoms other than H it is O–O at 3.05 Å.", "The formation energy is relative to graphite, H₂ molecules, grey As, O₂ molecules, orthorhombic S₈ and F₂ molecules.", "No moments survive from a start with parallel spins.", "Its Fermi level lies about 0.4 eV above a gap of about 0.9 eV, with 3 electrons between them for every 63 atoms, and about 0.2 eV below a gap of about 1.8 eV, with 1 hole between them for every 63 atoms. A functional without exact exchange, or a high symmetry, can spread out a carrier that the real crystal traps."]}, "run_times": {"relaxation_and_ground_state": ["The learned potential PET-MAD, first guess at the structure, which DFT may not use (63 atoms): 46 s on 4 vCPUs (Intel Xeon).", "r²SCAN+rVV10 single point, 5 runs (63 atoms): from 35 s (56 k-points, light settings) to 89 s (56 k-points, spin-polarised, light settings) on 16 vCPUs, summing to 5.0 min.", "r²SCAN+rVV10 relaxation, 5 runs (63 atoms): from 58 s (24 k-points, 6 steps) to 3.4 min (64 k-points, 15 steps) on 16 vCPUs (Intel Xeon), summing to 9.9 min.", "r²SCAN+rVV10 single point with band energies (63 atoms, 80 k-points, bands at 200 k-points): 2.0 min on 16 vCPUs (Intel Xeon).", "Together these used 4.6 vCPU-hours."]}}